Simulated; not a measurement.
{"formula": "SrCaMgAsP", "space_group": "Cmc2_1", "property": "band gap", "method": {"name": "HSE06, without phonons or spin–orbit coupling, but for the values that name the coupling", "program": "dft", "known_error": "In our tests on 150 semiconductors to which it gave 1 to 4 eV, HSE06 missed the measured gap by 0.3 eV on average, and was up to about 1 eV too narrow in ionic ones."}, "notes": ["HSE06's band edges were sought on its k-mesh, at points where the ground state's bands lie at or near their edges, and where its own levels pointed to a narrower gap. So a place that symmetry doesn't fix is usually taken from those bands, and is only rough.", "Coordinates of k are in the reciprocal axes of the conventional cell."], "values": {"band_gap_eV": 1.59, "gap_type": "indirect", "valence_top_at": "Γ", "conduction_bottom_at": "zone-boundary point k = (0, 1, 0)", "least_direct_gap_eV": 1.92, "least_direct_gap_at": "near k = (0, 0.56, 0)", "band_gap_with_spin_orbit_eV": 1.58}, "structure": {"cell": {"a": 4.328, "b": 16.911, "c": 6.91}, "sites": [["Sr", "4a", 0, 0.1967, 0], ["Ca", "4a", 0, 0.0266, 0.2957], ["Mg", "4a", 0, 0.4052, 0.1354], ["As", "4a", 0, 0.1697, 0.5337], ["P", "4a", 0, 0.4443, 0.5052]], "relaxed_in": "r²SCAN+rVV10", "starting_structure": "a calculated one from the Open Quantum Materials Database"}, "ground_state": {"method": "r²SCAN+rVV10", "program": "dft", "energy_above_hull_meV_per_atom": 1, "band_gap_eV": 1.28, "magnetic_order": "none"}, "notes_on_the_results": {"notes": ["The gap with spin–orbit coupling is HSE06's, less the 0.01 eV that the coupling takes from the gap in r²SCAN on this structure."]}, "run_times": {"this_property": ["HSE06 single point with band energies (10 atoms, 80 k-points, bands at 3 k-points): 35 s on 16 vCPUs (AMD EPYC).", "r²SCAN single point, 2 runs (10 atoms): 11 s (48 k-points) and 28 s (162 k-points) on 4 vCPUs (AMD EPYC).", "r²SCAN single point with band energies, 3 runs (10 atoms, 48 k-points): from 17 s (bands at 16 k-points) to 31 s (bands at 63 k-points) on 4 vCPUs (AMD EPYC), summing to 65 s.", "r²SCAN+SOC single point with band energies (10 atoms, 48 k-points, with a search for the band edges over many further k-points): 40 s on 16 vCPUs (AMD EPYC).", "Together these used 27 vCPU-minutes.", "Of these, the runs added for a study of the band edges with spin–orbit coupling (methods run: r²SCAN, r²SCAN+SOC) used 18 vCPU-minutes.", "A calculation may also rest on runs that weren't added for it."]}}